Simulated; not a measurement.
{"formula": "ZnS", "space_group": "P6_3mc", "property": "point defect", "of": {"defect": "Cu on Zn's site"}, "method": {"name": "r²SCAN supercell at one k-point, searched from several starting structures in PBEsol, corrected for its size, and set against HSE06's band edges, with the energies of the states that are stable or nearly so from a larger supercell of 96 atoms", "program": "VASP 6.6.1, with our DFT code for the band edges and the permittivity, and pydefect 0.10.1 for the correction", "known_error": "Twenty-four acceptors' levels were 0.26 eV from measured ones on average, and mostly too deep, and localised holes were up to 0.8 eV too deep; formation energies were 0.5 eV off for Schottky and Frenkel pairs, nearly all in halides, and a like calculation of neutral oxygen vacancies was 0.8 eV off; those tests had no larger supercell, with which 21 acceptors' error fell from 0.22 to 0.16 eV."}, "notes": ["Charges from +3 to −3 were calculated, in a supercell of 48 atoms whose images lie 9.8 Å apart. There, at one mean-value k-point, away from Γ, VASP relaxed 32 defect structures with PBEsol, and then, with r²SCAN, the best at each charge that the defect held. A relaxation stops, often at its first step in the second functional, once it is predicted to gain under 4 meV more in the first or 8 meV in the second, and that gain is counted. One that runs out of steps may have up to 50 meV left. The size correction (after Kumagai and Oba) uses a static permittivity of 8.2 to 8.8 by axis.", "Where Cu has a partly filled d or f shell, its levels are less sure, since r²SCAN misplaces such a shell.", "The remaining notes are on the crystal's structure and ground state.", "The gap in r²SCAN is typically 20 to 30% too narrow, by our tests."], "caution": "Some of these results are doubtful; see the notes after them.", "values": {"host_band_gap_eV": 3.44, "stable_charges": [0, -1], "further_charges_may_be_stable": true, "transition_levels": [{"charges": "0/-1", "above_valence_band_eV": 1.5, "below_conduction_band_eV": 1.94, "kind": "hole localised at the defect"}], "formation_energy_with_fermi_level_at_valence_band_top_eV": {"0": 0.26, "-1": 1.76}, "formation_energy_with_fermi_level_in_mid_gap_eV": 0.04, "growth_for_these_energies": {"favours_the_defect": "most", "chemical_potentials_from_elements_at_0_K_eV": {"Cu": -0.2, "Zn": -1.59}, "in_equilibrium_with": ["solid CuS from the Materials Project"]}, "unpaired_electrons": {"0": 1, "-1": 0}, "capture_of_a_carrier": {"charge_before": 0, "captures": "electron", "zero_phonon_line_eV": 1.94, "relaxation_energy_eV": 0.23, "mean_phonon_energy_meV": 29, "huang_rhys_factor": 8.0, "classical_barrier_to_nonradiative_capture_eV": 3.16, "emission_peak_if_radiative_eV": 1.71, "emission_width_at_300_K_eV": 0.27}}, "measured": ["Measured on ZnS (phase not stated): defect level above the valence band 1250 meV (for Cu, acceptor).", "Measured on ZnS (phase not stated): defect level above the valence band 1.3 eV (for Cu, acceptor, approximate)."], "structure": {"cell": {"a": 3.806, "c": 6.245}, "sites": [["Zn", "2b", "1/3", "2/3", 0], ["S", "2b", "1/3", "2/3", 0.3743]], "relaxed_in": "r²SCAN", "starting_structure": "a measured one from the Crystallography Open Database"}, "ground_state": {"method": "r²SCAN", "program": "our DFT code", "energy_above_hull_meV_per_atom": 0, "magnetic_order": "none"}, "notes_on_the_results": {"notes": ["Aligned by the mean electrostatic potential, HSE06's valence-band top lies 0.46 eV below r²SCAN's, and its conduction-band bottom 0.20 eV above r²SCAN's, whose gap is 2.78 eV with the supercell's settings. Unless it is said below, a deep level stays put while those edges move, so its depth changes by that edge's shift.", "With r²SCAN, VASP also relaxed the states that are stable or nearly so in a larger supercell, of 96 atoms whose images lie 12.5 Å apart, and corrected them likewise. That changed their energies by −0.01 eV at 0 with the hole trapped and 0.00 eV at −1. The results include those changes, while the structures, the relaxation that follows a capture and any other state's energy are the first cell's. Counting from the valence-band top, the first cell alone gave (0/−1) at 1.49 eV.", "At the level (0/−1) the hole is localised on a single Cu (one with 4 S neighbours). Its energy is taken from the orbital that it empties, in the distorted cell with that orbital filled, since r²SCAN would spread it out, and moves with the valence-band top from r²SCAN to HSE06. It isn't known whether the defect can turn positive, since no starting structure put a second hole into the first one's distortion.", "At a charge of −1, it has 4 S at 2.29 Å, where Zn had 4 S at 2.33 Å. At a charge of 0 the defect has the localised hole. 73% of its orbital is on one Cu, with 8% on one S nearby. The Cu's 4 bonds to S, of 2.29 Å, change by between −0.01 and +0.05 Å.", "At a charge of 0 the defect can capture an electron from the conduction-band bottom, which frees 1.94 eV. The atoms then move, by 1.5 amu^½ Å in mass-weighted distance, and give 0.23 eV to phonons, so the emission peaks at 1.71 eV. Of that relaxation, 0.12 eV is the correction for the cell's size, mostly for the ions' polarisation beyond it. The motion and its forces are only those within the cell. By the forces that set off that motion, the phonons' mean energy is 29 meV, and so the Huang–Rhys factor is 8.0. That makes the band 0.19 eV wide at half its height in the cold, and 0.27 eV at 300 K. The two states' parabolas cross 3.2 eV up, which is the classical barrier to capture without light. Any error in HSE06's gap passes into these energies. Stiff modes rule the phonons' mean energy, so the Huang–Rhys factor is a lower bound. In our tests in GaN, this method's emission peaks were 0.15 to 0.9 eV too low.", "With the Fermi level at the valence-band top, the formation energy is 2.03 eV at a charge of +3. By these runs that charge is never stable, and in a larger cell the defect may not keep it.", "With the Fermi level less than 1.68 eV below the conduction-band bottom its energy is below zero, so it would form until it had pushed the Fermi level back.", "Only the nearest neighbours are listed, so longer bonds may be left out. HSE06 often makes so wide a gap too narrow, by a few tenths of an eV or, in the widest, by over 2 eV, so levels may lie further from one edge or both than is given, and one just inside the true gap may be missed. The edges' error also passes into the formation energies of charged states, and of those with a shallow or localised carrier.", "Another form of this crystal is 3 meV per atom lower, so this one may be unstable to a distortion that this supercell can't hold."]}, "run_times": {"this_property": ["Our DFT code, r²SCAN single point (4 atoms, 144 k-points): 4 s on 4 vCPUs (Intel Xeon 6975P-C).", "Our DFT code, HSE06 single point (4 atoms, 144 k-points): 5 s on 16 vCPUs (AMD EPYC).", "Our DFT code, r²SCAN single point with band energies (4 atoms, 320 k-points, bands at 4 k-points): 2 s on 4 vCPUs (AMD EPYC 9R45).", "Our DFT code, r²SCAN DFPT Γ-point phonons, permittivity and Born charges with their ground state (4 atoms, 245 k-points, further k-points of its own for the field's response): 39 s on 4 vCPUs (Intel Xeon Platinum 8488C).", "pydefect, finite-size charge corrections, 42 runs: 2 to 4 s each on 4 vCPUs, summing to 2.0 min.", "Its runs, timed or not, include those on the perfect crystal, and any on an element, but not those behind its hull of competing phases."]}}